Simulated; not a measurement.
{"formula": "Sr4LaMg5", "space_group": "P4/mmm", "property": "relaxed structure and formation energy", "method": {"name": "r²SCAN", "program": "dft", "known_error": "On alloys and other crystals with few anions or none in our tests, it missed measured formation enthalpies by 0.05 eV per atom and volumes by 1.5% on average. Its competing phases and elements may have used any of our builds. Put on one zero, their energies agreed within 0.13 meV per atom in nine of ten, but about one magnetic run in fifty ended in another state."}, "notes": ["A learned potential took the relaxation's first steps, and DFT finished it. No distortion of lower symmetry was looked for, except any that an order of spins or orbitals brings, so the crystal may be unstable against one.", "The hull is built from a list of measured and predicted phases of these elements, in the same method. Most of those were relaxed by a learned potential and then loosely by DFT, which in a few left the potential's cell as it was.", "The states at the Fermi level are averaged over about 0.1 eV.", "A label such as Sr1 counts that element's sites, in the structure's order.", "The formation energy is relative to fcc Sr (ferromagnetic in r²SCAN, unlike the real metal; the moments lower that metal by about 8 meV per Sr atom), double hcp La and hcp Mg.", "Our list of phases has no other structure of this formula, so none was compared."], "caution": "Some of these results are doubtful; see the notes after them.", "structure": {"cell": {"a": 4.12, "c": 21.119}, "sites": [["Sr", "2g", 0, 0, 0.1934], ["Sr", "2g", 0, 0, 0.3974], ["La", "1a", 0, 0, 0], ["Mg", "1d", 0.5, 0.5, 0.5], ["Mg", "2h", 0.5, 0.5, 0.0893], ["Mg", "2h", 0.5, 0.5, 0.2964]], "relaxed_in": "r²SCAN", "before_relaxation": {"source": "a calculated one from the Alexandria database", "space_group": "P4/mmm", "cell": {"a": 4.119, "c": 20.84}, "sites": [["Sr", "2g", 0, 0, 0.193], ["Sr", "2g", 0, 0, 0.3972], ["La", "1a", 0, 0, 0], ["Mg", "1d", 0.5, 0.5, 0.5], ["Mg", "2h", 0.5, 0.5, 0.0887], ["Mg", "2h", 0.5, 0.5, 0.2956]]}}, "values": {"formation_energy_eV_per_atom": -0.057, "energy_above_hull_meV_per_atom": 38, "cohesive_energy_eV_per_atom": 2.02, "band_gap_eV": 0.0, "states_at_fermi_level_per_eV_per_atom": 0.86, "unenhanced_sommerfeld_coefficient_mJ_per_K2_per_mol_of_atoms": 2.02, "density_g_per_cm3": 2.83, "volume_Å3_per_atom": 35.84, "magnetic_order": "ferromagnetic", "kind_of_order_is_decided_in_this_method": false, "net_moment_μB_per_formula_unit": 0.3, "dimensions_of_bonding": 3, "is_polar": false, "nearest_neighbours_Å": {"La–Mg": 3.47, "Sr–Mg": 3.61}, "neighbours": {"Sr1": "8 Mg (4 at 3.64 and 4 at 3.65 Å), 1 La at 4.08 Å and 4 Sr at 4.12 Å", "Sr2": "8 Mg (4 at 3.61 and 4 at 3.63 Å) and 4 Sr at 4.12 Å", "La": "8 Mg at 3.47 Å and 2 Sr at 4.08 Å", "Mg1": "8 Sr at 3.63 Å", "Mg2": "4 La at 3.47 Å and 4 Sr at 3.65 Å", "Mg3": "8 Sr (4 at 3.61 and 4 at 3.64 Å)"}, "shortest_distances_of_other_pairs_Å": {"Mg–Mg": 3.77}, "energy_above_that_mixture_meV_per_atom": 38}, "notes_on_the_results": {"notes": ["The relaxed crystal is itself among the listed phases, one from Alexandria.", "The magnetic order is undecided, since the lowest states are too close to rank with confidence. DFT often gives a metal weak moments that the real one lacks, so this one's may not be real."]}, "run_times": {"relaxation_and_ground_state": ["The learned potential PET-MAD, first guess at the structure, which DFT may not use (10 atoms): 12 s on 4 vCPUs (Intel Xeon).", "r²SCAN single point, 6 runs (10 atoms): from 15 s (32 k-points, spin-polarised) to 33 s (144 k-points, spin-polarised, light settings) on 4 vCPUs (AMD EPYC), summing to 2.4 min.", "r²SCAN single point, 6 runs (spin-polarised, light settings): from 10 s (20 atoms, 49 k-points) to 35 s (40 atoms, 32 k-points) on 16 vCPUs (AMD EPYC), summing to 1.8 min.", "r²SCAN relaxation, 3 runs (spin-polarised): from 25 s (10 atoms, 100 k-points, 5 steps) to 71 s (20 atoms, 144 k-points, 4 steps) on 16 vCPUs (AMD EPYC), summing to 2.1 min.", "r²SCAN single point with band energies (10 atoms, 288 k-points, bands at 77 k-points, spin-polarised): 28 s on 16 vCPUs (AMD EPYC).", "Together these used 80 vCPU-minutes."]}}